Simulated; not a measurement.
{"formula": "LaRhC2", "space_group": "P4_1", "property": "Bader charges", "method": {"name": "r²SCAN, with Bader's analysis of the density", "program": "our DFT code", "known_error": "In our tests on over 100 crystals, our DFT code's and VASP's mean charges of an element differed by 0.01 e in the median, and by about 0.3 e at most, in perchlorates, where our DFT code's match a calculation with all the electrons."}, "notes": ["A Bader charge is not an oxidation state: in a salt it's usually smaller, and in an alloy it also counts how the atoms share the space.", "Our own script averages the atoms' charges, and gives any maximum of the density on a bond between two like atoms of a non-metal or metalloid to those atoms.", "Electrons between the atoms, as in an electride, count as an atom's unless the density has a maximum there."], "caution": "The crystal's structure or ground state is in some doubt; see the notes after the results.", "structure": {"cell": {"a": 3.982, "c": 15.319}, "sites": [["La", "4a", 0.1509, 0.1501, 0], ["Rh", "4a", 0.3399, 0.3513, 0.5938], ["C", "4a", 0.1562, 0.6553, 0.1373], ["C", "4a", 0.3318, 0.3522, 0.4589]], "relaxed_in": "r²SCAN", "starting_structure": "a calculated one from the Materials Project"}, "values": {"mean_charges_e": {"La": 1.75, "Rh": -0.18, "C": -0.78}, "mean_basin_volumes_Å3": {"La": 20.0, "Rh": 18.5, "C": 11.1}}, "ground_state": {"method": "r²SCAN", "program": "our DFT code", "energy_above_hull_meV_per_atom": 0, "magnetic_order": "none"}, "notes_on_the_results": {"notes": ["The remaining notes are on the crystal's structure and ground state.", "The ground state's bands, in r²SCAN, touch or overlap only slightly, and that functional can close a real gap."]}, "run_times": {"this_property": ["Our DFT code, r²SCAN single point with Bader charges (16 atoms, 392 k-points): 13 s on 16 vCPUs (AMD EPYC)."]}}